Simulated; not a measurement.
{"formula": "MoSeS", "space_group": "P6_3mc", "property": "point defect", "of": {"defect": "interstitial H"}, "method": {"name": "HSE06 supercell at one k-point, with the atoms held where r²SCAN+rVV10 left them after a search in PBEsol, and corrected for its size", "program": "VASP 6.6.1, with our DFT code for the band gap and the permittivities, and pydefect 0.10.1 for the correction", "known_error": "This sort of defect wasn't checked systematically, but donors' levels deeper than 0.1 eV were 0.3 eV from measured ones on average, and anion vacancies' 0.5 eV."}, "notes": ["Charges from +1 to −1 were calculated, in a supercell of 54 atoms whose images lie 9.7 Å apart. There, at one mean-value k-point, away from Γ, VASP relaxed 13 defect structures with PBEsol, and then, with r²SCAN+rVV10, the best at each charge that the defect held. A relaxation stops, often at its first step in the second functional, once it is predicted to gain under 4 meV more in the first or 8 meV in the second, and that gain is counted. One that runs out of steps may have up to 50 meV left. The size correction (after Kumagai and Oba) uses a static permittivity of 6.4 to 15.8 by axis.", "Only its likeliest places were calculated, so a lower one may have been missed. Only the nearest neighbours are listed, so longer bonds may be left out."], "caution": "The crystal's structure or ground state is in some doubt; see the notes after the results.", "values": {"host_band_gap_eV": 1.36, "stable_charges": [1, 0], "transition_levels": [{"charges": "+1/0", "above_valence_band_eV": 0.94, "below_conduction_band_eV": 0.42}]}, "structure": {"cell": {"a": 3.238, "c": 12.733}, "sites": [["Mo", "2b", "1/3", "2/3", 0], ["Se", "2b", "1/3", "2/3", 0.367], ["S", "2b", "1/3", "2/3", 0.6195]], "relaxed_in": "r²SCAN+rVV10", "starting_structure": "a calculated one from the Open Quantum Materials Database"}, "ground_state": {"method": "r²SCAN+rVV10", "program": "our DFT code", "energy_above_hull_meV_per_atom": 6, "magnetic_order": "none"}, "notes_on_the_results": {"notes": ["VASP then ran HSE06 on four of the defect's structures and on the perfect cell, with the atoms held. Those are the states that were stable in r²SCAN or might become so, and the hybrid hasn't tested any other charge. The valence-band top is the perfect cell's highest level, moved by r²SCAN's step from its k-point to the true top, and the gap of 1.4 eV is HSE06's by our DFT code.", "As the Fermi level rises through the gap, the defect's charge goes from +1 to 0. (+1/0) lies 0.94 eV above the valence-band top and 0.42 eV below the conduction-band bottom. No negative state was found to be stable in the gap (though the crossing (0/−1) lies only 0.13 eV inside the conduction band).", "Counting from the valence-band top, the study from r²SCAN+rVV10's energies, in the same gap, has (+1/0) at 0.95 eV; (0/−1) at 1.32 eV.", "At a charge of +1, it has 3 Mo at 1.86 to 1.89 Å. At a charge of 0, with one unpaired electron and 56% of the atoms' spin on one Mo, it has 3 Mo at 1.87 to 2.00 Å.", "The remaining notes are on the crystal's structure and ground state.", "At its size, the gap in r²SCAN+rVV10 is typically 20 to 40% too narrow, by our tests, and can be under half the real one."]}, "run_times": {"this_property": ["Our DFT code, r²SCAN single point, 2 runs (6 atoms): 5 s (98 k-points) and 7 s (432 k-points) on 4 vCPUs (AMD EPYC).", "Our DFT code, r²SCAN single point with band energies, 4 runs (6 atoms): from 6 s (243 k-points, bands at 4 k-points) to 13 s (300 k-points, bands at 124 k-points) on 4 vCPUs (AMD EPYC), summing to 35 s.", "Our DFT code, HSE06 single point with band energies (6 atoms, 243 k-points, bands at 1 k-point): 30 s on 16 vCPUs (AMD EPYC).", "Our DFT code, HSE06 single point (6 atoms, 243 k-points): 23 s on 16 vCPUs (AMD EPYC).", "Our DFT code, r²SCAN DFPT Γ-point phonons, permittivity and Born charges with their ground state (6 atoms, 243 k-points, further k-points of its own for the field's response): 23 s on 16 vCPUs (AMD EPYC).", "pydefect, finite-size charge corrections, 21 runs: 2 to 5 s each on 4 vCPUs, summing to 58 s.", "Its runs, timed or not, include those on the perfect crystal, and the semilocal search for the defect's structures."]}}